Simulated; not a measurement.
{"formula": "CdSO4", "space_group": "Cmcm", "property": "electric field gradients and quadrupole couplings", "method": {"name": "r²SCAN", "program": "dft", "known_error": "In our tests on 74 crystals, 83 quadrupole couplings of various elements lay typically 10% from the measured ones, and within 25% four times in five, though small ones can be far off."}, "notes": ["The gradients are for atoms at rest. Vzz is the tensor's principal value of largest size. A coupling is the size of eQVzz/h, for the isotope's tabulated quadrupole moment Q (Stone, IAEA, INDC(NDS)-0833, 2021). A site's number counts its element's sites in the structure's order.", "The remaining notes are on the crystal's structure and ground state.", "The gap in r²SCAN is typically 20 to 30% too narrow, by our tests."], "caution": "Some of these results are doubtful; see the notes after them.", "structure": {"cell": {"a": 5.346, "b": 8.223, "c": 7.178}, "sites": [["Cd", "4a", 0, 0, 0], ["S", "4c", 0, 0.36, 0.25], ["O", "8f", 0, 0.2644, 0.0783], ["O", "8g", 0.2274, 0.4673, 0.25]], "relaxed_in": "r²SCAN", "starting_structure": "a calculated one from the Materials Project"}, "values": {"sites": {"Cd": {"Vzz_1e21_V_per_m2": -4.49, "asymmetry": 0.82}, "S": {"Vzz_1e21_V_per_m2": -1.06, "asymmetry": 0.92, "isotope": "33S", "quadrupole_coupling_size_MHz": 1.78, "highest_NQR_line_MHz": 1.01}, "O1": {"Vzz_1e21_V_per_m2": 14.0, "asymmetry": 0.24, "Vzz_axis": "towards a neighbouring S", "isotope": "17O", "quadrupole_coupling_size_MHz": 8.69, "highest_NQR_line_MHz": 2.58}, "O2": {"Vzz_1e21_V_per_m2": 14.1, "asymmetry": 0.33, "Vzz_axis": "towards a neighbouring S", "isotope": "17O", "quadrupole_coupling_size_MHz": 8.72, "highest_NQR_line_MHz": 2.56}}}, "ground_state": {"method": "r²SCAN", "program": "dft", "energy_above_hull_meV_per_atom": 0, "magnetic_order": "none"}, "notes_on_the_results": {"notes": ["By Löwdin's projections, O1's p orbital along the axis of Vzz holds 1.47 electrons, and the two across it 1.80 each on average; O2's p orbital along the axis of Vzz holds 1.47 electrons, and the two across it 1.82 each on average. These counts move charge from anions to cations, so they compare only between sites with like neighbours, and to about 0.03 electron. In our tests such counts followed large changes of a gradient, but not always those of about 10%.", "Where the asymmetry is near 1, Vzz's sign and axis say little."]}, "run_times": {"this_property": ["r²SCAN single point with electric field gradients (12 atoms, 240 k-points): 10 s on 4 vCPUs (AMD EPYC).", "r²SCAN single point (12 atoms, 240 k-points): 14 s on 4 vCPUs (AMD EPYC).", "Together these used 96 vCPU-seconds."]}}